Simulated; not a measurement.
{"formula": "SiC", "space_group": "F-43m", "property": "point defect", "of": {"defect": "interstitial C"}, "method": {"name": "r²SCAN supercell at one k-point, searched from several starting structures in PBEsol, corrected for its size, and set against HSE06's band edges", "program": "VASP 6.6.1, with our DFT code for the band edges and the permittivity, and pydefect 0.10.1 for the correction", "known_error": "This sort of defect wasn't checked systematically, but donors' levels deeper than 0.1 eV were 0.4 eV from measured ones on average, and anion vacancies' 0.6 eV; formation energies were 0.5 eV off for Schottky and Frenkel pairs, nearly all in halides, and a like calculation of neutral oxygen vacancies was 0.8 eV off."}, "notes": ["Each charge's spin was chosen in PBEsol, at a k-point that splits degenerate levels, so a higher one may be the true one. Only the nearest neighbours are listed, so longer bonds may be left out.", "The remaining notes are on the crystal's structure and ground state.", "The gap in r²SCAN is typically 20 to 30% too narrow, by our tests."], "caution": "Some of these results are doubtful; see the notes after them.", "structure": {"cell": {"a": 4.356}, "sites": [["Si", "4a", 0, 0, 0], ["C", "4c", 0.25, 0.25, 0.25]], "relaxed_in": "r²SCAN", "starting_structure": "a measured one from the Crystallography Open Database"}, "values": {"stable_charges": null, "transition_levels": null, "formation_energy_with_fermi_level_at_valence_band_top_eV": null, "formation_energy_with_fermi_level_in_mid_gap_eV": null}, "ground_state": {"method": "r²SCAN", "program": "our DFT code", "energy_above_hull_meV_per_atom": 0, "magnetic_order": "none"}, "notes_on_the_results": {"notes": ["Charges from +4 to −2 were calculated, in a supercell of 72 atoms whose images lie 9.7 Å apart. There, at one mean-value k-point, away from Γ, VASP relaxed 31 defect structures with PBEsol, and then, with r²SCAN, the best at each charge that the defect held. A relaxation stops, often at its first step in the second functional, once it is predicted to gain under 4 meV more in the first or 8 meV in the second, and that gain is counted. One that runs out of steps may have up to 50 meV left. The size correction (after Kumagai and Oba) uses a static permittivity of 9.8.", "The band edges are HSE06's, by our DFT code, 2.2 eV apart. Aligned by the mean electrostatic potential, HSE06's valence-band top lies 0.50 eV below r²SCAN's, and its conduction-band bottom 0.01 eV above r²SCAN's, whose gap is 1.72 eV with the supercell's settings. Unless it is said below, a deep level stays put while those edges move, so its depth changes by that edge's shift.", "The defect's levels aren't settled, since at a charge of 0 a run didn't finish or didn't settle.", "The study goes on without counting those runs of the defect, so none of the numbers below is settled. As the Fermi level rises through the gap, the defect's charge goes from +2 to +1, then 0. (+2/+1) lies 1.16 eV above the valence-band top and 1.07 eV below the conduction-band bottom. (+1/0) lies 1.93 eV above the valence-band top and 0.30 eV below the conduction-band bottom.", "At a charge of +2, it has 1 C at 1.28 Å. At a charge of +1, with one unpaired electron and 67% of the atoms' spin on two C, it has 1 C at 1.32 Å. At a charge of 0, it has 1 C at 1.37 Å.", "Formation energy, not settled: 5.88 eV with the Fermi level in mid-gap (3.65 eV at the valence-band top and 6.74 eV at the conduction-band bottom), under the conditions of growth that favour the defect most, with a chemical potential, counted from the element at 0 K, of 0.00 eV for C, in equilibrium with elemental C. Under the conditions that favour it least, it costs 0.60 eV more.", "At a charge of +1 the defect can capture a hole from the valence-band top, which frees 1.16 eV. Its luminescence isn't settled, since its levels aren't, so these numbers are only for information. The atoms then move, by 0.9 amu^½ Å in mass-weighted distance, and give 0.50 eV to phonons, so the emission peaks at 0.66 eV. Of that relaxation, 0.10 eV is the correction for the cell's size, mostly for the ions' polarisation beyond it. The motion and its forces are only those within the cell. By the forces that set off that motion, the phonons' mean energy is 111 meV, and so the Huang–Rhys factor is 4.5. That makes the band 0.55 eV wide at half its height in the cold, and 0.56 eV at 300 K. The two states' parabolas cross 0.22 eV up, which is the classical barrier to capture without light. Any error in HSE06's gap passes into these energies.", "At a charge of 0 at least one starting structure didn't settle, or rearranged the whole cell, and is left out.", "The remaining notes are on the crystal's structure and ground state.", "One structure of this formula that might lie lower, SiC (space group R3m, with 98 atoms in its primitive cell), went uncalculated, so the energy above the hull may be too low."]}, "run_times": {"this_property": ["Our DFT code, r²SCAN single point (2 atoms, 432 k-points): 3 s on 4 vCPUs (AMD EPYC).", "Our DFT code, HSE06 single point with band energies (2 atoms, 432 k-points, bands at 1 k-point): 4 s on 16 vCPUs (AMD EPYC).", "Our DFT code, r²SCAN single point with band energies (2 atoms, 10×10×10 k-mesh, bands at 4 k-points): 3 s on 4 vCPUs (AMD EPYC).", "Our DFT code, r²SCAN DFPT Γ-point phonons, permittivity and Born charges with their ground state (2 atoms, 432 k-points, 432-point k-mesh for the density and further k-points of its own for the field's response): 5 s on 4 vCPUs (AMD EPYC).", "pydefect, finite-size charge corrections, 33 runs: 2 to 4 s each on 4 vCPUs, summing to 86 s.", "Its runs, timed or not, include those on the perfect crystal, and any on an element, but not those behind its hull of competing phases."]}}